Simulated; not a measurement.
{"formula": "Y8Ge3Te4Se", "space_group": "R-3m", "property": "Bader charges", "method": {"name": "r²SCAN+rVV10, with Bader's analysis of the density", "program": "our DFT code", "known_error": "In our tests on over 100 crystals, our DFT code's and VASP's mean charges of an element differed by 0.01 e in the median, and by about 0.3 e at most, in perchlorates, where our DFT code's match a calculation with all the electrons."}, "notes": ["A Bader charge is not an oxidation state: in a salt it's usually smaller, and in an alloy it also counts how the atoms share the space.", "Our own script averages the atoms' charges, and gives any maximum of the density on a bond between two like atoms of a non-metal or metalloid to those atoms.", "Electrons between the atoms, as in an electride, count as an atom's unless the density has a maximum there.", "The values leave out spin–orbit coupling."], "structure": {"cell": {"a": 8.429, "c": 21.133}, "sites": [["Y", "6c", 0, 0, 0.2401], ["Y", "18h", 0.1625, 0.8375, 0.0932], ["Ge", "9d", 0.5, 0, 0.5], ["Te", "3a", 0, 0, 0], ["Te", "9e", 0.5, 0, 0], ["Se", "3b", 0, 0, 0.5]], "relaxed_in": "r²SCAN+rVV10", "starting_structure": "a calculated one from the Alexandria database"}, "values": {"mean_charges_e": {"Y": 1.72, "Ge": -2.16, "Te": -1.43, "Se": -1.56}, "mean_basin_volumes_Å3": {"Y": 16.6, "Ge": 35.4, "Te": 40.4, "Se": 33.0}}, "ground_state": {"method": "r²SCAN+rVV10", "program": "our DFT code", "energy_above_hull_meV_per_atom": 0, "magnetic_order": "none"}, "run_times": {"this_property": ["Our DFT code, r²SCAN+rVV10 single point with Bader charges (16 atoms, 8×8×8 k-mesh): 29 s on 16 vCPUs (AMD EPYC)."]}}